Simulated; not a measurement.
{"formula": "NaLiCrCl6", "space_group": "P312", "property": "magnetic ground state among collinear orders", "method": {"name": "r²SCAN+U (U = 1 eV on Cr)", "program": "dft", "known_error": "On oxides and halides with a U in our tests, it told rightly whether a magnet has a net moment or is an antiferromagnet in 158 of 184, missed measured ordered moments by 0.3 μB on average, and gave an order to 10 of 11 that really have none. Its competing phases and elements may have used any of our builds. Put on one zero, their energies agreed within 0.13 meV per atom in nine of ten, but about one magnetic run in fifty ended in another state."}, "notes": ["The moments are spins alone, and a site's is that within a sphere whose radius is about 0.4 of its atom's shortest bond.", "The polarisation is averaged over about 0.1 eV."], "caution": "Some of these results are doubtful; see the notes after them.", "structure": {"cell": {"a": 6.316, "c": 5.776}, "sites": [["Na", "1a", 0, 0, 0], ["Li", "1d", "1/3", "2/3", 0.5], ["Cr", "1f", "2/3", "1/3", 0.5], ["Cl", "6l", 0.3726, 0.0224, 0.7299]], "relaxed_in": "r²SCAN+U (U = 1 eV on Cr)", "starting_structure": "a calculated one from the Alexandria database"}, "values": {"magnetic_order": "ferromagnetic", "kind_of_order_is_decided_in_this_method": true, "net_moment_μB_per_formula_unit": 2.0, "magnetisation_T": 0.12, "site_moments_μB": {"Cr": 2.51, "Cl": -0.11}, "spin_polarisation_at_fermi_level_percent": 100, "whole_band_gap_of_the_insulating_spin_eV": 3.81, "list_of_orders": [{"order": "parallel spins", "energy_meV_per_magnetic_atom": 0}, {"order": "spins opposed in none of the Cr–Cr pairs at 5.78 Å and 1/3 at 6.32 Å", "energy_meV_per_magnetic_atom": 22}, {"order": "spins opposed in none of the Cr–Cr pairs at 5.78 Å and 2/3 at 6.32 Å", "energy_meV_per_magnetic_atom": 48}, {"order": "spins opposed in all of the Cr–Cr pairs at 5.78 Å and none at 6.32 Å", "energy_meV_per_magnetic_atom": 79}]}, "ground_state": {"method": "r²SCAN+U", "program": "dft", "energy_above_hull_meV_per_atom": 88}, "notes_on_the_results": {"notes": ["By their coarse meshes of k-points, the list's energies can be several meV off.", "This is the lowest state found from eight collinear starts. The list's distances and energies, per Cr, are from rougher runs with fewer k-points, on the structure relaxed from parallel spins. With the two compared states relaxed and with the full k-points, the best other state of short period (spins opposed in none of the pairs at 5.78 Å and 2/3 at 6.32 Å) lies 36 meV per Cr higher. An order that turns over less often, as with two layers up and two down, or unevenly, as with one spin in four, lies closer to parallel spins, at +23 meV per Cr with the full k-points, but isn't counted as the best other state. The list leaves out further states, from +91 up.", "The electrons with a U may settle in several states, and this is the lowest that a search found in this cell.", "It is a half-metal, with its gap in the minority spin.", "The crystal comes out as a metal with its U, which suits insulators: a U favours moments, and an order of charges or orbitals that would open a gap can be missed."]}}